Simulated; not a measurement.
{"formula": "Sr2CaPd4Sb3", "space_group": "P-4m2", "property": "surface energy and work function", "of": {"face": "(0 0 1)", "terminations": ["CaSb, with Pd at 1.60 Å beneath it as cut", "Pd, with Sr at 1.46 Å beneath it as cut"]}, "method": {"name": "r²SCAN on a slab", "program": "dft", "known_error": "In our r²SCAN tests, work functions were 0.2 eV too low on average and up to 0.7 (37 faces of 16 crystals), and five elements' mean surface energies within 21% of measurement; compounds' are untested."}, "notes": ["The surface stress is rough: in our test on one face of a metal, it went from 0.8 to 1.9 N/m with the mesh and the thickness.", "The cut breaks 9.4 Ca–Pd (2.81 Å), 9.4 Pd–Sb (2.81 Å), 9.4 Sr–Ca (3.84 Å) and 9.4 Sr–Sb (3.84 Å) bonds per nm², for the two new faces together.", "The slab's two sides differ, so its energy and stress are their means, and any pair of numbers is in the order of the terminations.", "The slab is bare and stoichiometric. A learned potential (PET-OMat) chose its cut and starting positions, from which r²SCAN relaxed it, with its middle held. A reconstruction may have been missed, and no other thickness was tried.", "The values leave out spin–orbit coupling."], "values": {"mean_surface_energy_J_per_m2": 0.74, "work_function_eV": [2.76, 3.74], "mean_tensile_surface_stress_averaged_over_directions_N_per_m": 1.5, "outer_atoms_move_out_from_slab_middle_A": [{"Ca": 0.23, "Sb": -0.25}, {"Pd": -0.12}]}, "structure": {"cell": {"a": 4.623, "c": 11.198}, "sites": [["Sr", "2g", 0, 0.5, 0.2736], ["Ca", "1a", 0, 0, 0], ["Pd", "1c", 0.5, 0.5, 0.5], ["Pd", "1d", 0, 0, 0.5], ["Pd", "2g", 0, 0.5, 0.8572], ["Sb", "1b", 0.5, 0.5, 0], ["Sb", "2g", 0, 0.5, 0.6243]], "relaxed_in": "r²SCAN", "starting_structure": "a calculated one from the Alexandria database", "slab": {"atoms": 10, "thickness_A": 11.2, "surface_cell": {"a": 4.62, "b": 4.62, "gamma": 90.0}}}, "ground_state": {"method": "r²SCAN", "program": "dft", "energy_above_hull_meV_per_atom": 47, "magnetic_order": "none"}, "notes_on_the_results": {"notes": ["Another cut of this face gives 0.72 J/m², as the mean of its two sides."]}, "run_times": {"this_property": ["The learned potential PET-OMat, first guess at the structure, which DFT may not use (10 atoms): 11 s on 4 vCPUs (AMD EPYC).", "The learned potential PET-OMat, screening and relaxations of candidate slabs, 3 runs (at most 112 atoms): from 25 s (1 face) to 7.1 min (13 faces) on 16 vCPUs (AMD EPYC), summing to 8.0 min.", "r²SCAN relaxation in a fixed cell, 4 runs (cell with vacuum): from 11 s (10 atoms, 64 k-points, 5 steps) to 3.6 min (40 atoms, 18 k-points, 6 steps) on 16 vCPUs, summing to 6.1 min.", "r²SCAN single point, 7 runs: from 28 s (10 atoms, 864 k-points) to 1.8 min (40 atoms, 45 k-points, cell with vacuum) on 16 vCPUs, summing to 8.2 min.", "r²SCAN single point (10 atoms, 144 k-points, cell with vacuum): 37 s on 4 vCPUs (AMD EPYC).", "Together these used 6.0 vCPU-hours.", "These runs were for 4 cuts of its faces together."]}}